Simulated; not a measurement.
{"formula": "YSc5Ru4", "space_group": "P4/mmm", "property": "Bader charges", "method": {"name": "r²SCAN, with Bader's analysis of the density", "program": "our DFT code", "known_error": "In our tests on over 100 crystals, our DFT code's and VASP's mean charges of an element differed by 0.01 e in the median, and by about 0.3 e at most, in perchlorates, where our DFT code's match a calculation with all the electrons."}, "notes": ["Sites are numbered by element in the order of the structure's list, and are given only where an element's atoms differ by 0.05 e or more.", "A Bader charge is not an oxidation state: in a salt it's usually smaller, and in an alloy it also counts how the atoms share the space.", "Our own script averages the atoms' charges, and gives any maximum of the density on a bond between two like atoms of a non-metal or metalloid to those atoms.", "Electrons between the atoms, as in an electride, count as an atom's unless the density has a maximum there."], "values": {"mean_charges_e": {"Y": -0.18, "Sc": 1.41, "Ru": -1.71}, "charges_of_unlike_sites_e": {"Sc1": 1.49, "Sc2": 1.27, "Sc3": 1.49, "Ru1": -1.89, "Ru2": -1.53}, "mean_basin_volumes_Å3": {"Y": 32.6, "Sc": 11.4, "Ru": 24.6}}, "structure": {"cell": {"a": 3.227, "c": 18.047}, "sites": [["Y", "1a", 0, 0, 0], ["Sc", "1d", 0.5, 0.5, 0.5], ["Sc", "2h", 0.5, 0.5, 0.154], ["Sc", "2h", 0.5, 0.5, 0.3257], ["Ru", "2g", 0, 0, 0.2328], ["Ru", "2g", 0, 0, 0.4115]], "relaxed_in": "r²SCAN", "starting_structure": "a calculated one from the Alexandria database"}, "ground_state": {"method": "r²SCAN", "program": "our DFT code", "energy_above_hull_meV_per_atom": 51, "magnetic_order": "none"}, "run_times": {"this_property": ["Our DFT code, r²SCAN single point with Bader charges (10 atoms, 484 k-points): 26 s on 4 vCPUs (AMD EPYC)."]}}